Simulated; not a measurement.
{"formula": "AgCu2SbS4", "space_group": "I-42m", "property": "point defect", "of": {"defect": "Sr on Ag's site"}, "method": {"name": "HSE06 supercell at one k-point, with the atoms held where r²SCAN left them after a search in PBEsol, and corrected for its size", "program": "VASP 6.6.1, with our DFT code for the band gap and the permittivities, and pydefect 0.10.1 for the correction", "known_error": "Twenty donors' levels were 0.13 eV from measured ones on average, but the eight deeper than 0.1 eV were 0.3 off and the worst 1.2; those tests had no host whose gap r²SCAN closes."}, "notes": ["Charges from +1 to −1 were calculated, in a supercell of 48 atoms whose images lie 10.3 Å apart. There, at one mean-value k-point, away from Γ, VASP relaxed eleven defect structures with PBEsol, and then, with r²SCAN, the best at each charge that the defect held. A relaxation stops, often at its first step in the second functional, once it is predicted to gain under 4 meV more in the first or 8 meV in the second, and that gain is counted. One that runs out of steps may have up to 50 meV left. The size correction (after Kumagai and Oba) uses a static permittivity of 14.9 to 19.5 by axis, from our DFT code's perturbation theory with r²SCAN. That functional gives this crystal next to no gap, so the permittivity is a rough one, from a coarse k-mesh that avoids the points of high symmetry.", "A shallow level's depth isn't the hybrid's own, since the model takes its mass and permittivity from the study in r²SCAN.", "The values leave out spin–orbit coupling.", "The remaining notes are on the crystal's structure and ground state.", "r²SCAN puts Cu's and Ag's filled d levels too high, so such a compound's gap is typically 0.6 to 1.1 eV too narrow, and can close."], "caution": "Some of these results are doubtful; see the notes after them.", "values": {"host_band_gap_eV": 0.71, "stable_charges": [1, 0], "transition_levels": [{"charges": "+1/0", "above_valence_band_eV": 0.71, "below_conduction_band_eV": 0.0, "kind": "shallow donor"}]}, "structure": {"cell": {"a": 5.579, "c": 10.71}, "sites": [["Ag", "2a", 0, 0, 0], ["Cu", "4d", 0, 0.5, 0.25], ["Sb", "2b", 0, 0, 0.5], ["S", "8i", 0.2402, 0.2402, 0.3603]], "relaxed_in": "r²SCAN", "starting_structure": "a calculated one from the Alexandria database"}, "ground_state": {"method": "r²SCAN", "program": "our DFT code", "energy_above_hull_meV_per_atom": 18, "magnetic_order": "none"}, "notes_on_the_results": {"notes": ["VASP then ran HSE06 on two of the defect's structures and on the perfect cell, with the atoms held. Those are the states that were stable in r²SCAN or might become so, and the hybrid hasn't tested any other charge. The valence-band top is the perfect cell's highest level, moved by r²SCAN's step from its k-point to the true top, and the gap of 0.7 eV is HSE06's by our DFT code.", "As the Fermi level rises through the gap, the defect's charge goes from +1 to 0. (+1/0) is shallow: no deeper state of its electron was found, and a hydrogen-like model with a calculated band mass of 0.098 free-electron masses binds it by under 0.01 eV. No negative state was found to be stable in the gap.", "Counting from the valence-band top, the study from r²SCAN's energies, in the same gap, has (+1/0) shallow, under 0.01 eV from the conduction-band bottom by a hydrogen-like model.", "At a charge of +1, it has 4 S at 2.79 to 2.87 Å, where Ag had 4 S at 2.54 Å, and lies 0.3 Å off the site.", "In HSE06 some of the charge is in a band at a charge of 0, so that state is left out.", "At a charge of −1 the extra electrons spread widely from each of the search's usual starting structures that settled in PBEsol, whose conduction band lies too low. So four distorted starting structures were relaxed again at a k-point where that band lies 0.16 eV higher. The lowest structure that kept those electrons localised gave no such state back at the usual k-point, with its atoms held. A DX centre isn't ruled out.", "These further numbers aren't settled. A state at a charge of 0 isn't counted, since some of the charge is in a band. If it is counted, then by HSE06's own states, at +1 and 0, (+1/0) lies 0.61 eV inside the conduction band. The energy of so spread an electron depends on the cell. At its one k-point, the perfect crystal's lowest empty level lies 0.65 eV above the conduction-band bottom, and the electron gains up to 0.13 eV by exchange with itself.", "With so narrow a gap in r²SCAN the bands are far from parabolic, so the band mass is rough, and so is a shallow level's depth. Only the nearest neighbours are listed, so longer bonds may be left out.", "In r²SCAN the crystal's bands meet or nearly do, so its step to the valence-band top is rough."]}, "run_times": {"this_property": ["Our DFT code, r²SCAN single point (8 atoms, 75 k-points): 9 s on 4 vCPUs (AMD EPYC).", "Our DFT code, HSE06 single point with band energies, 2 runs (8 atoms, 5×5×5 k-mesh): 37 s (bands at 2 k-points) and 1.8 min (bands at 3 k-points) on 16 vCPUs (AMD EPYC).", "Our DFT code, HSE06 single point (8 atoms, 5×5×5 k-mesh): 39 s on 16 vCPUs (AMD EPYC).", "Our DFT code, r²SCAN single point with band energies (8 atoms, 147 k-points, bands at 4 k-points): 6 s on 4 vCPUs (AMD EPYC 9R45).", "Our DFT code, r²SCAN DFPT permittivity and Born charges with their ground state (8 atoms, 75 k-points): 9.4 min on 4 vCPUs (Intel Xeon 6975P-C).", "Our DFT code, r²SCAN DFPT Γ-point phonons with their ground state (8 atoms, 75 k-points): 47 min on 4 vCPUs (Intel Xeon Platinum 8259CL).", "pydefect, finite-size charge corrections, 11 runs: 2 s each on 4 vCPUs, summing to 22 s.", "Its runs, timed or not, include those on the perfect crystal, and the semilocal search for the defect's structures."]}}